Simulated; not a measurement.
{"formula": "Mg2Al3CrS8", "space_group": "R-3m", "property": "infrared spectrum", "method": {"name": "r²SCAN, from the harmonic vibrations at Γ and the Born charges, with those charges from Berry phases, and with the electronic permittivity in HSE06", "program": "dft", "known_error": "In our tests of r²SCAN on 200 measured infrared and Raman lines of 41 crystals, half of the frequencies were within 1.6% and nine in ten within 7%, soft ones worst, but no intensity was compared with a measurement; none of those tests was on a magnet."}, "notes": ["In our tests HSE06's electronic permittivity was 5% below the measured one in MnO, and 7 to 25% below PBEsol+U's in four oxides.", "By symmetry, the optical modes are 4A1g + 5Eg, seen in Raman spectra alone; 6A2u + 8Eu, seen in infrared spectra alone; and 2A1u + A2g, seen in neither.", "Only a few kinds of bond are examined in naming a mode's motion, so it may also stretch others.", "The lines are at their harmonic, transverse frequencies. Stability away from Γ wasn't calculated. Intensities are areas, averaged over directions and for a mole of the formula as it's written. A relative one has the largest as 100, and is null where symmetry forbids the line. Brackets give the direction of the field that is absorbed. Only the main shares of the kinetic energy are given.", "The remaining notes are on the crystal's structure and ground state.", "r²SCAN can choose the wrong magnetic order, or give one to a crystal that really has none."], "caution": "The crystal's structure or ground state is in some doubt; see the notes after the results.", "structure": {"cell": {"a": 7.184, "c": 17.699}, "sites": [["Mg", "6c", 0, 0, 0.3742], ["Al", "9d", 0.5, 0, 0.5], ["Cr", "3a", 0, 0, 0], ["S", "6c", 0, 0, 0.238], ["S", "18h", 0.1507, 0.8493, 0.0876]], "relaxed_in": "r²SCAN", "starting_structure": "a calculated one from the Materials Project"}, "values": {"infrared_active_lines": 14, "strongest_line_cm-1": 318, "its_intensity_km_per_mol": 3020, "total_intensity_km_per_mol": 7395, "highest_polar_longitudinal_frequency_cm-1": 473, "lines": [{"frequency_cm-1": 138, "symmetry": "Eu (⊥ c)", "relative_intensity": 0, "raman_active": false, "kinetic_energy": "S 48%, Al 29%, Cr 24%"}, {"frequency_cm-1": 140, "symmetry": "A1u", "relative_intensity": null, "raman_active": false, "kinetic_energy": "S 50%, Al 50%"}, {"frequency_cm-1": 155, "symmetry": "A2u (∥ c)", "relative_intensity": 2, "raman_active": false, "kinetic_energy": "S 40%, Mg 31%, Cr 23%"}, {"frequency_cm-1": 156, "symmetry": "Eu (⊥ c)", "relative_intensity": 0, "raman_active": false, "kinetic_energy": "S 43%, Mg 32%, Al 25%"}, {"frequency_cm-1": 182, "symmetry": "Eg", "relative_intensity": null, "raman_active": true, "kinetic_energy": "S 60%, Mg 40%"}, {"frequency_cm-1": 183, "symmetry": "A1g", "relative_intensity": null, "raman_active": true, "kinetic_energy": "S 56%, Mg 44%"}, {"frequency_cm-1": 188, "symmetry": "A2g", "relative_intensity": null, "raman_active": false, "kinetic_energy": "S 100%"}, {"frequency_cm-1": 194, "symmetry": "Eg", "relative_intensity": null, "raman_active": true, "kinetic_energy": "S 94%"}, {"frequency_cm-1": 201, "symmetry": "Eu (⊥ c)", "relative_intensity": 0, "raman_active": false, "kinetic_energy": "Al 62%, S 19%, Cr 19%"}, {"frequency_cm-1": 231, "symmetry": "Eg", "relative_intensity": null, "raman_active": true, "kinetic_energy": "S 97%"}, {"frequency_cm-1": 289, "symmetry": "A1u", "relative_intensity": null, "raman_active": false, "kinetic_energy": "Al 50%, S 50%", "motion": "stretches Al–S"}, {"frequency_cm-1": 290, "symmetry": "Eu (⊥ c)", "relative_intensity": 7, "raman_active": false, "kinetic_energy": "S 51%, Al 28%, Cr 20%", "motion": "stretches Al–S"}, {"frequency_cm-1": 295, "symmetry": "A1g", "relative_intensity": null, "raman_active": true, "kinetic_energy": "S 86%"}, {"frequency_cm-1": 299, "symmetry": "Eg", "relative_intensity": null, "raman_active": true, "kinetic_energy": "S 88%"}, {"frequency_cm-1": 304, "symmetry": "A2u (∥ c)", "relative_intensity": 42, "raman_active": false, "kinetic_energy": "Cr 48%, S 43%"}, {"frequency_cm-1": 311, "symmetry": "Eu (⊥ c)", "relative_intensity": 0, "raman_active": false, "kinetic_energy": "S 80%, Al 17%", "motion": "stretches Al–S"}, {"frequency_cm-1": 318, "symmetry": "Eu (⊥ c)", "relative_intensity": 100, "raman_active": false, "kinetic_energy": "Al 53%, S 38%", "motion": "stretches Al–S"}, {"frequency_cm-1": 344, "symmetry": "A2u (∥ c)", "relative_intensity": 0, "raman_active": false, "kinetic_energy": "Al 38%, S 34%, Mg 15%"}, {"frequency_cm-1": 355, "symmetry": "Eu (⊥ c)", "relative_intensity": 29, "raman_active": false, "kinetic_energy": "Mg 50%, Al 33%", "motion": "stretches Mg–S"}, {"frequency_cm-1": 375, "symmetry": "A2u (∥ c)", "relative_intensity": 13, "raman_active": false, "kinetic_energy": "Mg 42%, S 40%, Al 18%", "motion": "stretches Mg–S"}, {"frequency_cm-1": 382, "symmetry": "A1g", "relative_intensity": null, "raman_active": true, "kinetic_energy": "S 60%, Mg 40%", "motion": "stretches Mg–S"}, {"frequency_cm-1": 384, "symmetry": "Eg", "relative_intensity": null, "raman_active": true, "kinetic_energy": "S 60%, Mg 40%", "motion": "stretches Mg–S"}, {"frequency_cm-1": 400, "symmetry": "A1g", "relative_intensity": null, "raman_active": true, "kinetic_energy": "S 98%"}, {"frequency_cm-1": 401, "symmetry": "Eu (⊥ c)", "relative_intensity": 23, "raman_active": false, "kinetic_energy": "S 49%, Al 35%", "motion": "stretches Al–S"}, {"frequency_cm-1": 406, "symmetry": "A2u (∥ c)", "relative_intensity": 16, "raman_active": false, "kinetic_energy": "S 55%, Al 40%", "motion": "stretches Al–S"}, {"frequency_cm-1": 423, "symmetry": "A2u (∥ c)", "relative_intensity": 10, "raman_active": false, "kinetic_energy": "Al 71%, S 29%", "motion": "stretches Al–S"}]}, "ground_state": {"method": "r²SCAN", "program": "dft", "energy_above_hull_meV_per_atom": 12, "magnetic_order": "antiferromagnetic"}, "notes_on_the_results": {"notes": ["The Born charges, as means over directions and each element's atoms, are 2.24 for Mg, 2.97 for Al, 2.00 for Cr and −1.92 for S. A line's dipole needn't follow from the mean Born charges, since their principal values run from 2.00 to 4.31 for Al and from 1.41 to 3.16 for Cr.", "The remaining notes are on the crystal's structure and ground state.", "Without a U, the gap in r²SCAN of a compound with moments on an open d shell can be several times too narrow."]}, "run_times": {"this_property": ["r²SCAN finite-difference Γ-point phonons with their ground state (28 atoms, 32 k-points, spin-polarised): 7.1 min on 16 vCPUs (Intel Xeon).", "r²SCAN single point with Berry-phase polarisation, 12 runs (28 atoms, 4×4×4 k-mesh, spin-polarised): 12 to 58 s each on 16 vCPUs, summing to 6.7 min.", "HSE06 single point (28 atoms, 16 k-points, spin-polarised): 18 s on 16 vCPUs (AMD EPYC).", "HSE06 DFPT permittivity and Born charges with their ground state (28 atoms, 16 k-points, further k-points of its own for the field's response, spin-polarised): 10 min on 32 vCPUs (Intel Xeon).", "Together these used 9.2 vCPU-hours."]}}